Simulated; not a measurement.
{"pair": "S–As", "atomic_numbers": [16, 33], "series": ["Short-range repulsion between S and another atom", "Short-range repulsion between As and another atom"], "about": "The energy of two neutral atoms as they're pushed together, over that of the separate atoms in the same method. It sets how an ion scatters and slows in plasma etching, sputtering and implantation. Each value is that of the lowest electronic state found with the nuclei at rest. A real collision can be too fast to stay in that state, and can eject electrons, and in a solid the neighbours change the last few eV.", "method": "All-electron calculations in PySCF, spin-unrestricted, with scalar relativity (spin-free X2C), Gaussian nuclei, density fitting and no spin–orbit coupling. The basis is Dyall's uncontracted all-electron triple-zeta one, to which we added even-tempered diffuse functions, and d and f functions in its gaps. It has no counterpoise correction. Of the functionals, r²SCAN is the main one, and only ωB97M-V has a term for dispersion.", "search": "At each distance r²SCAN searched the spins and the numbers of filled σ, π, δ and φ orbitals, in the like double-zeta basis, with real orbitals and the symmetry C2v. It moved one electron at a time, tried the neighbouring distances' configurations and orbitals, and tried opposite spins on the two atoms. The other methods ranked up to twelve of its configurations within 2 eV of its lowest, in that basis. Its own lowest few and each of theirs were then run in the triple-zeta basis, where each method gives its lowest. They all start from r²SCAN's orbitals, so they can miss a state that it puts higher or lacks, as where Hartree–Fock would part the two spins further, or slide into another of the same symmetry. No solution's stability was tested, so one may be a saddle point, and too high. For each free atom, up to eight within 2 eV were run in every method. A d-block atom was also run from every high-spin filling of its s and d orbitals, and of their hybrids. Under about 100 eV, Hartree–Fock then made a like search of its own for the pair, and gives the lower of its two results. MP2 and CCSD(T) weren't run on that search's states.", "correlated_methods": "CCSD(T) is unrestricted MP2 in the triple-zeta basis, plus the difference between CCSD(T) and MP2 in the double-zeta one, without its highest empty orbitals. For the pair it's the lowest over the configurations that are lowest in r²SCAN, ωB97M-V or MP2. A run with an amplitude over 0.6 has broken down, and isn't counted, for the pair or for an atom. CCSD(T) also needs the same Hartree–Fock determinant in both bases. So under 100 eV it isn't given where a jump in the difference between their MP2 correlation energies suggests otherwise, as at about 0.2% of points. MP2 and CCSD(T) correlate the outer 21 of the 49 electrons, and are given only at distances where a gap still lies between those and the rest. In MP2 tests of four heavy pairs that freeze shallow shells, that raised the repulsion by up to 4% at 20 to 110 eV, and by up to 16% at a few eV.", "formulas": "ZBL, Kr–C and Molière aren't calculations of this pair. They're the general screened Coulomb formulas that simulators of sputtering and implantation use, with the last two on Firsov's screening length, as in SDTrimSP's manual (Mutzke et al., report IPP 2019-02).", "numerical_checks": "A sample of 89 pairs was searched again, about twice as widely. Atoms with open d shells are the hardest to search, and there is one such atom in 39 of those pairs, and two in 14. Of the sample's 1845 distances, the second search was over 0.05 eV lower at 5 (at worst by 0.08 eV, for Mg–La at 2.2 Å, or 4% of its energy of 2.11 eV), and the first at 4 (at worst by 0.12 eV, for Br–Zr at 2 Å, or 7.1% of its energy of -1.67 eV). At 24 test geometries of 12 pairs, a much finer grid, exact integrals on the same density, and dropping fewer nearly dependent functions each moved r²SCAN's repulsion by at most 0.004 eV, and at most 0.7%.", "lab_check": "This sort of pair hasn't been checked against measurements, which we have only for pairs of noble gases. Pairs of noble gases missed our check against 26 curves of 14 pairs, which were fitted to the scattering of fast beams between 1954 and 1974, and mostly come from one review (Leonas, Sov. Phys. Usp. 15, 266 (1973)). At the middles of those curves, from 0.4 to 78 eV, r²SCAN's closest approach is off by a mean 5.4% (the mark was 5%, the signed mean is +3.7% and the worst 13%), CCSD(T)'s by 5.4% and the ZBL formula's by 9.7%. In its changes between pairs, of a mean 0.61 Å, r²SCAN is off by 21% (the mark was a third), with the right sign in 219 of the 222 over 0.1 Å.", "free_atoms_in_r²SCAN": {"S": {"spin": 2, "highest_filled_level_eV": -6.39}, "As": {"spin": 3, "highest_filled_level_eV": -6.31}}, "energies_eV": [{"distance_Å": 0.2, "r²SCAN": 9924.1, "LDA": 9904.5, "PBE0": 9920.1, "ωB97M-V": 9924.6, "Hartree–Fock": 9934.3, "ZBL": 9698.4, "Kr–C": 9739.9, "Molière": 9437.8}, {"distance_Å": 0.25, "r²SCAN": 6141.3, "LDA": 6124.7, "PBE0": 6138.7, "ωB97M-V": 6142.4, "Hartree–Fock": 6153.1, "ZBL": 6010.1, "Kr–C": 6104.9, "Molière": 6028.7}, {"distance_Å": 0.3, "r²SCAN": 3969.0, "LDA": 3955.8, "PBE0": 3966.9, "ωB97M-V": 3970.1, "Hartree–Fock": 3977.3, "ZBL": 3940.0, "Kr–C": 4048.4, "Molière": 4111.0}, {"distance_Å": 0.35, "r²SCAN": 2692.3, "LDA": 2681.3, "PBE0": 2690.5, "ωB97M-V": 2693.2, "Hartree–Fock": 2698.5, "ZBL": 2692.8, "Kr–C": 2793.6, "Molière": 2934.8}, {"distance_Å": 0.4, "r²SCAN": 1909.9, "LDA": 1900.4, "PBE0": 1908.5, "ωB97M-V": 1910.9, "Hartree–Fock": 1915.5, "MP2": 1914.6, "CCSD(T)": 1914.5, "ZBL": 1901.3, "Kr–C": 1986.6, "Molière": 2165.3}, {"distance_Å": 0.45, "r²SCAN": 1406.1, "LDA": 1397.7, "PBE0": 1405.2, "ωB97M-V": 1407.3, "Hartree–Fock": 1412.5, "MP2": 1411.2, "CCSD(T)": 1411.3, "ZBL": 1378.3, "Kr–C": 1446.9, "Molière": 1636.6}, {"distance_Å": 0.5, "r²SCAN": 1051.7, "LDA": 1044.0, "PBE0": 1051.2, "ωB97M-V": 1053.0, "Hartree–Fock": 1059.4, "MP2": 1057.1, "CCSD(T)": 1057.4, "ZBL": 1020.9, "Kr–C": 1074.9, "Molière": 1259.4}, {"distance_Å": 0.6, "r²SCAN": 580.5, "LDA": 575.4, "PBE0": 580.3, "ωB97M-V": 581.3, "Hartree–Fock": 584.9, "MP2": 582.2, "CCSD(T)": 582.5, "ZBL": 589.6, "Kr–C": 622.3, "Molière": 774.8}, {"distance_Å": 0.7, "r²SCAN": 334.8, "LDA": 330.8, "PBE0": 334.8, "ωB97M-V": 335.4, "Hartree–Fock": 338.5, "MP2": 335.4, "CCSD(T)": 335.7, "ZBL": 358.6, "Kr–C": 378.8, "Molière": 493.5}, {"distance_Å": 0.8, "r²SCAN": 206.4, "LDA": 203.1, "PBE0": 206.5, "ωB97M-V": 206.9, "Hartree–Fock": 210.1, "MP2": 206.8, "CCSD(T)": 207.2, "ZBL": 226.7, "Kr–C": 239.7, "Molière": 321.8}, {"distance_Å": 0.9, "r²SCAN": 133.3, "LDA": 130.5, "PBE0": 133.5, "ωB97M-V": 133.7, "Hartree–Fock": 137.0, "MP2": 133.7, "CCSD(T)": 134.1, "ZBL": 147.6, "Kr–C": 156.2, "Molière": 213.4}, {"distance_Å": 1.0, "r²SCAN": 87.68, "LDA": 85.15, "PBE0": 87.83, "ωB97M-V": 87.97, "Hartree–Fock": 91.36, "MP2": 87.99, "CCSD(T)": 88.42, "ZBL": 98.48, "Kr–C": 104.2, "Molière": 143.4}, {"distance_Å": 1.1, "r²SCAN": 56.98, "LDA": 54.67, "PBE0": 57.09, "ωB97M-V": 57.16, "Hartree–Fock": 60.55, "MP2": 57.23, "CCSD(T)": 57.66, "ZBL": 67.03, "Kr–C": 70.76, "Molière": 97.3}, {"distance_Å": 1.2, "r²SCAN": 35.72, "LDA": 33.63, "PBE0": 35.79, "ωB97M-V": 35.81, "Hartree–Fock": 39.09, "MP2": 35.91, "CCSD(T)": 36.32, "ZBL": 46.44, "Kr–C": 48.75, "Molière": 66.59}, {"distance_Å": 1.3, "r²SCAN": 21.09, "LDA": 19.22, "PBE0": 21.16, "ωB97M-V": 21.14, "Hartree–Fock": 24.23, "MP2": 21.26, "CCSD(T)": 21.62, "ZBL": 32.68, "Kr–C": 33.96, "Molière": 45.9}, {"distance_Å": 1.4, "r²SCAN": 11.26, "LDA": 9.583, "PBE0": 11.32, "ωB97M-V": 11.28, "Hartree–Fock": 14.2, "MP2": 11.43, "CCSD(T)": 11.74, "ZBL": 23.33, "Kr–C": 23.87, "Molière": 31.82}, {"distance_Å": 1.5, "r²SCAN": 4.818, "LDA": 3.3, "PBE0": 4.89, "ωB97M-V": 4.834, "Hartree–Fock": 7.626, "MP2": 5.021, "CCSD(T)": 5.278, "ZBL": 16.88, "Kr–C": 16.91, "Molière": 22.18}, {"distance_Å": 1.6, "r²SCAN": 0.734, "LDA": -0.672, "PBE0": 0.811, "ωB97M-V": 0.751, "Hartree–Fock": 3.462, "MP2": 0.965, "CCSD(T)": 1.174, "ZBL": 12.36, "Kr–C": 12.04, "Molière": 15.52}, {"distance_Å": 1.8, "r²SCAN": -3.15, "LDA": -4.433, "PBE0": -3.056, "ωB97M-V": -3.099, "Hartree–Fock": -0.434, "MP2": -2.866, "CCSD(T)": -2.738, "ZBL": 6.855, "Kr–C": 6.202, "Molière": 7.693}, {"distance_Å": 2.0, "r²SCAN": -4.051, "LDA": -5.296, "PBE0": -3.924, "ωB97M-V": -3.924, "Hartree–Fock": -1.329, "MP2": -3.683, "CCSD(T)": -3.68, "ZBL": 3.95, "Kr–C": 3.24, "Molière": 3.86}], "closest_approach": {"about": "The turning point of a head-on collision with that energy in the centre-of-mass frame, by interpolating each method's energies.", "values": [{"energy_eV": 1, "distance_Å": {"r²SCAN": 1.591, "LDA": 1.551, "PBE0": 1.594, "ωB97M-V": 1.592, "Hartree–Fock": 1.693, "MP2": 1.599, "CCSD(T)": 1.606, "ZBL": 2.552, "Kr–C": 2.371, "Molière": 2.4}, "formulas'_errors_in_%_of_r²SCAN's_distance": {"ZBL": 60.4, "Kr–C": 49.0, "Molière": 50.8}, "of_the_methods_but_Hartree–Fock": {"spread_in_%_of_r²SCAN's_distance": 3.4, "against_ZBL": "all stop the atoms closer together"}}, {"energy_eV": 3, "distance_Å": {"r²SCAN": 1.538, "LDA": 1.506, "PBE0": 1.54, "ωB97M-V": 1.539, "Hartree–Fock": 1.615, "MP2": 1.543, "CCSD(T)": 1.549, "ZBL": 2.105, "Kr–C": 2.024, "Molière": 2.074}, "formulas'_errors_in_%_of_r²SCAN's_distance": {"ZBL": 36.8, "Kr–C": 31.6, "Molière": 34.8}, "of_the_methods_but_Hartree–Fock": {"spread_in_%_of_r²SCAN's_distance": 2.8, "against_ZBL": "all stop the atoms closer together"}}, {"energy_eV": 10, "distance_Å": {"r²SCAN": 1.416, "LDA": 1.395, "PBE0": 1.417, "ωB97M-V": 1.417, "Hartree–Fock": 1.459, "MP2": 1.419, "CCSD(T)": 1.423, "ZBL": 1.67, "Kr–C": 1.656, "Molière": 1.725}, "formulas'_errors_in_%_of_r²SCAN's_distance": {"ZBL": 17.9, "Kr–C": 16.9, "Molière": 21.8}, "of_the_methods_but_Hartree–Fock": {"spread_in_%_of_r²SCAN's_distance": 2.0, "against_ZBL": "all stop the atoms closer together"}}, {"energy_eV": 30, "distance_Å": {"r²SCAN": 1.235, "LDA": 1.222, "PBE0": 1.235, "ωB97M-V": 1.235, "Hartree–Fock": 1.257, "MP2": 1.236, "CCSD(T)": 1.238, "ZBL": 1.325, "Kr–C": 1.335, "Molière": 1.416}, "formulas'_errors_in_%_of_r²SCAN's_distance": {"ZBL": 7.3, "Kr–C": 8.1, "Molière": 14.7}, "of_the_methods_but_Hartree–Fock": {"spread_in_%_of_r²SCAN's_distance": 1.3, "against_ZBL": "all stop the atoms closer together"}}, {"energy_eV": 100, "distance_Å": {"r²SCAN": 0.969, "LDA": 0.962, "PBE0": 0.969, "ωB97M-V": 0.969, "Hartree–Fock": 0.978, "MP2": 0.969, "CCSD(T)": 0.97, "ZBL": 0.996, "Kr–C": 1.01, "Molière": 1.093}, "formulas'_errors_in_%_of_r²SCAN's_distance": {"ZBL": 2.8, "Kr–C": 4.3, "Molière": 12.8}, "of_the_methods_but_Hartree–Fock": {"spread_in_%_of_r²SCAN's_distance": 0.8, "against_ZBL": "all stop the atoms closer together"}}, {"energy_eV": 300, "distance_Å": {"r²SCAN": 0.722, "LDA": 0.719, "PBE0": 0.722, "ωB97M-V": 0.722, "Hartree–Fock": 0.724, "MP2": 0.722, "CCSD(T)": 0.722, "ZBL": 0.738, "Kr–C": 0.75, "Molière": 0.817}, "formulas'_errors_in_%_of_r²SCAN's_distance": {"ZBL": 2.3, "Kr–C": 3.9, "Molière": 13.2}, "of_the_methods_but_Hartree–Fock": {"spread_in_%_of_r²SCAN's_distance": 0.4, "against_ZBL": "all stop the atoms closer together"}}, {"energy_eV": 1000, "distance_Å": {"r²SCAN": 0.508, "LDA": 0.507, "PBE0": 0.508, "ωB97M-V": 0.509, "Hartree–Fock": 0.51, "MP2": 0.509, "CCSD(T)": 0.509, "ZBL": 0.504, "Kr–C": 0.513, "Molière": 0.546}, "formulas'_errors_in_%_of_r²SCAN's_distance": {"ZBL": -1.0, "Kr–C": 0.8, "Molière": 7.5}, "of_the_methods_but_Hartree–Fock": {"spread_in_%_of_r²SCAN's_distance": 0.4, "against_ZBL": "all stop the atoms farther apart"}}, {"energy_eV": 3000, "distance_Å": {"r²SCAN": 0.3354, "LDA": 0.3349, "PBE0": 0.3353, "ωB97M-V": 0.3355, "Hartree–Fock": 0.3357, "ZBL": 0.3353, "Kr–C": 0.34, "Molière": 0.3466}, "formulas'_errors_in_%_of_r²SCAN's_distance": {"ZBL": 0.0, "Kr–C": 1.4, "Molière": 3.3}, "of_the_methods_but_Hartree–Fock": {"spread_in_%_of_r²SCAN's_distance": 0.2, "against_ZBL": "they disagree on the sign"}}]}, "momentum_transfer_cross_section": {"about": "The classical scattering integral of 1 − cos θ over the impact area, at that energy in the centre-of-mass frame, by our own quadrature. A calculated curve counts only where it's positive, so the pair's attraction is left out. The nuclear stopping is the energy that the moving atom loses to one at rest, integrated over the impact area, and so is that area times half its loss in a head-on collision. It's for the elements' mean masses, and leaves out electronic stopping.", "values": [{"energy_eV": 100, "area_Å²": {"r²SCAN": 3.53, "LDA": 3.48, "PBE0": 3.54, "ωB97M-V": 3.54, "Hartree–Fock": 3.61, "MP2": 3.54, "CCSD(T)": 3.55, "ZBL": 3.72, "Kr–C": 3.83, "Molière": 4.42}, "formulas'_errors_in_%_of_r²SCAN's_area": {"ZBL": 5.4, "Kr–C": 8.4, "Molière": 25.2}, "nuclear_stopping": {"S on As": {"energy_in_the_laboratory_eV": 143, "eV_Å²": {"r²SCAN": 212.0, "ZBL": 223.0}}, "As on S": {"energy_in_the_laboratory_eV": 334, "eV_Å²": {"r²SCAN": 495.0, "ZBL": 522.0}}}}, {"energy_eV": 300, "area_Å²": {"r²SCAN": 2.04, "LDA": 2.02, "PBE0": 2.04, "ωB97M-V": 2.04, "Hartree–Fock": 2.06, "MP2": 2.04, "CCSD(T)": 2.04, "ZBL": 2.12, "Kr–C": 2.19, "Molière": 2.59}, "formulas'_errors_in_%_of_r²SCAN's_area": {"ZBL": 3.7, "Kr–C": 7.2, "Molière": 27.0}, "nuclear_stopping": {"S on As": {"energy_in_the_laboratory_eV": 428, "eV_Å²": {"r²SCAN": 367.0, "ZBL": 380.0}}, "As on S": {"energy_in_the_laboratory_eV": 1001, "eV_Å²": {"r²SCAN": 857.0, "ZBL": 889.0}}}}, {"energy_eV": 1000, "area_Å²": {"r²SCAN": 1.03, "LDA": 1.02, "PBE0": 1.03, "ωB97M-V": 1.03, "Hartree–Fock": 1.03, "MP2": 1.03, "CCSD(T)": 1.03, "ZBL": 1.03, "Kr–C": 1.07, "Molière": 1.25}, "formulas'_errors_in_%_of_r²SCAN's_area": {"ZBL": 0.3, "Kr–C": 3.9, "Molière": 21.3}, "nuclear_stopping": {"S on As": {"energy_in_the_laboratory_eV": 1428, "eV_Å²": {"r²SCAN": 617.0, "ZBL": 619.0}}, "As on S": {"energy_in_the_laboratory_eV": 3337, "eV_Å²": {"r²SCAN": 1440.0, "ZBL": 1450.0}}}}, {"energy_eV": 3000, "area_Å²": {"r²SCAN": 0.487, "LDA": 0.486, "PBE0": 0.487, "ωB97M-V": 0.488, "Hartree–Fock": 0.489, "ZBL": 0.483, "Kr–C": 0.499, "Molière": 0.545}, "formulas'_errors_in_%_of_r²SCAN's_area": {"ZBL": -0.9, "Kr–C": 2.5, "Molière": 11.7}, "nuclear_stopping": {"S on As": {"energy_in_the_laboratory_eV": 4284, "eV_Å²": {"r²SCAN": 876.0, "ZBL": 868.0}}, "As on S": {"energy_in_the_laboratory_eV": 10011, "eV_Å²": {"r²SCAN": 2050.0, "ZBL": 2030.0}}}}]}, "electronic_states": {"about": "In r²SCAN. The screening is the energy as a share of the bare nuclei's repulsion. The spin is the excess of electrons with one spin over those with the other, or 2S. Where S² is well over S(S + 1), the determinant mixes several spin states, and its spin needn't be the true ground state's. Other methods' spins are given where their lowest configuration's differs. A dipole is positive if the second atom's end is. The next configuration's energy is over the lowest's, and is given only where one that was run lies within 1 eV. It has to differ in its numbers of σ, π, δ or φ electrons, or of doubly filled orbitals.", "values": [{"distance_Å": 0.2, "screening": 0.261, "electrons": "21 σ, 20 π, 8 δ", "spin": 1, "S²": 0.75, "highest_filled_level_eV": -4.34, "dipole_D": -0.14, "starts_tried": 14}, {"distance_Å": 0.25, "screening": 0.202, "electrons": "21 σ, 24 π, 4 δ", "spin": 1, "S²": 0.75, "highest_filled_level_eV": -4.51, "dipole_D": -2.01, "starts_tried": 18}, {"distance_Å": 0.3, "screening": 0.157, "electrons": "21 σ, 24 π, 4 δ", "spin": 1, "S²": 0.75, "highest_filled_level_eV": -4.53, "dipole_D": -3.31, "starts_tried": 18}, {"distance_Å": 0.35, "screening": 0.124, "electrons": "22 σ, 23 π, 4 δ", "spin": 1, "S²": 0.87, "highest_filled_level_eV": -4.39, "dipole_D": -2.74, "next_configuration_eV": 0.29, "starts_tried": 20}, {"distance_Å": 0.4, "screening": 0.1, "electrons": "22 σ, 22 π, 5 δ", "spin": 3, "S²": 3.76, "highest_filled_level_eV": -3.11, "dipole_D": -1.75, "spin_in_other_methods": {"LDA": 1, "ωB97M-V": 1, "MP2": 1, "CCSD(T)": 1}, "next_configuration_eV": 0.25, "starts_tried": 19}, {"distance_Å": 0.45, "screening": 0.0832, "electrons": "22 σ, 22 π, 5 δ", "spin": 3, "S²": 3.76, "highest_filled_level_eV": -2.82, "dipole_D": -1.98, "next_configuration_eV": 0.76, "starts_tried": 20}, {"distance_Å": 0.5, "screening": 0.0692, "electrons": "22 σ, 22 π, 5 δ", "spin": 3, "S²": 3.76, "highest_filled_level_eV": -2.37, "dipole_D": -2.61, "next_configuration_eV": 0.92, "starts_tried": 19}, {"distance_Å": 0.6, "screening": 0.0458, "electrons": "23 σ, 22 π, 4 δ", "spin": 3, "S²": 3.75, "highest_filled_level_eV": -2.93, "dipole_D": -1.6, "spin_in_other_methods": {"LDA": 1, "ωB97M-V": 1, "MP2": 1, "CCSD(T)": 1}, "next_configuration_eV": 0.25, "starts_tried": 22}, {"distance_Å": 0.7, "screening": 0.0308, "electrons": "24 σ, 21 π, 4 δ", "spin": 1, "S²": 0.77, "highest_filled_level_eV": -2.48, "dipole_D": -0.08, "next_configuration_eV": 0.95, "starts_tried": 17}, {"distance_Å": 0.8, "screening": 0.0217, "electrons": "24 σ, 21 π, 4 δ", "spin": 1, "S²": 0.76, "highest_filled_level_eV": -2.4, "dipole_D": -0.16, "starts_tried": 12}, {"distance_Å": 0.9, "screening": 0.0158, "electrons": "24 σ, 21 π, 4 δ", "spin": 1, "S²": 0.76, "highest_filled_level_eV": -2.43, "dipole_D": -0.32, "starts_tried": 11}, {"distance_Å": 1.0, "screening": 0.0115, "electrons": "24 σ, 21 π, 4 δ", "spin": 1, "S²": 0.76, "highest_filled_level_eV": -2.49, "dipole_D": -0.54, "starts_tried": 11}, {"distance_Å": 1.1, "screening": 0.00824, "electrons": "24 σ, 21 π, 4 δ", "spin": 1, "S²": 0.76, "highest_filled_level_eV": -2.58, "dipole_D": -0.73, "starts_tried": 9}, {"distance_Å": 1.2, "screening": 0.00564, "electrons": "24 σ, 21 π, 4 δ", "spin": 1, "S²": 0.76, "highest_filled_level_eV": -2.72, "dipole_D": -0.81, "starts_tried": 10}, {"distance_Å": 1.3, "screening": 0.00361, "electrons": "24 σ, 21 π, 4 δ", "spin": 1, "S²": 0.76, "highest_filled_level_eV": -2.92, "dipole_D": -0.76, "starts_tried": 10}, {"distance_Å": 1.4, "screening": 0.00207, "electrons": "24 σ, 21 π, 4 δ", "spin": 1, "S²": 0.76, "highest_filled_level_eV": -3.16, "dipole_D": -0.6, "starts_tried": 10}, {"distance_Å": 1.5, "screening": 0.000951, "electrons": "24 σ, 21 π, 4 δ", "spin": 1, "S²": 0.76, "highest_filled_level_eV": -3.43, "dipole_D": -0.37, "starts_tried": 10}, {"distance_Å": 1.6, "screening": 0.000154, "electrons": "24 σ, 21 π, 4 δ", "spin": 1, "S²": 0.76, "highest_filled_level_eV": -3.71, "dipole_D": -0.09, "starts_tried": 9}, {"distance_Å": 1.8, "screening": -0.000746, "electrons": "24 σ, 21 π, 4 δ", "spin": 1, "S²": 0.76, "highest_filled_level_eV": -4.28, "dipole_D": 0.53, "starts_tried": 9}, {"distance_Å": 2.0, "screening": -0.00107, "electrons": "24 σ, 21 π, 4 δ", "spin": 1, "S²": 0.76, "highest_filled_level_eV": -4.81, "dipole_D": 1.15, "starts_tried": 20}]}, "convergence_with_the_basis": [{"distance_Å": 0.35, "r²SCAN_eV": {"double_zeta": 2718.2, "triple_zeta": 2692.3, "quadruple_zeta": 2689.8}, "triple_over_quadruple_in_%": 0.1}, {"distance_Å": 0.7, "r²SCAN_eV": {"double_zeta": 337.5, "triple_zeta": 334.8, "quadruple_zeta": 334.5}, "triple_over_quadruple_in_%": 0.1}, {"distance_Å": 1.2, "r²SCAN_eV": {"double_zeta": 36.0, "triple_zeta": 35.72, "quadruple_zeta": 35.64}, "triple_over_quadruple_in_%": 0.2}, {"distance_Å": 1.5, "r²SCAN_eV": {"double_zeta": 4.905, "triple_zeta": 4.818, "quadruple_zeta": 4.795}, "triple_over_quadruple_in_%": 0.5}], "against_VASP": {"about": "How close VASP's PAW files can come. These are other runs than those above: r²SCAN without spin and with Fermi smearing of 0.3 eV, for the pair and its atoms, so that both codes treat spin and occupations alike. The values are free energies. VASP had its PBE-made files, a cubic box of 11 Å and the stated cutoff. Its error is against PySCF with all electrons, and includes those of its frozen cores, its overlapping spheres, its cutoff and its box, and that of PySCF's basis. The box's reached 3.5% in tests with Cs, at 3 eV. VASP's error is given as a percentage only where the all-electron repulsion is over 3 eV. A null is a run that didn't converge or finish, as VASP's may not where its spheres overlap far.", "values": [{"distance_Å": 0.8, "all_electrons_eV": 204.7, "VASP_eV": {"S and As at 400 eV": 196.6, "S and As_d at 400 eV": 223.2, "S_h and As_sv_GW at 900 eV": 164.0}, "error_in_%": {"S and As at 400 eV": -4.0, "S and As_d at 400 eV": 9.0, "S_h and As_sv_GW at 900 eV": -19.9}}, {"distance_Å": 0.9, "all_electrons_eV": 131.7, "VASP_eV": {"S and As at 400 eV": 141.2, "S and As_d at 400 eV": 147.1, "S_h and As_sv_GW at 900 eV": 114.9}, "error_in_%": {"S and As at 400 eV": 7.3, "S and As_d at 400 eV": 11.7, "S_h and As_sv_GW at 900 eV": -12.7}}, {"distance_Å": 1.0, "all_electrons_eV": 85.99, "VASP_eV": {"S and As at 400 eV": 97.59, "S and As_d at 400 eV": 96.04, "S_h and As_sv_GW at 900 eV": 80.83}, "error_in_%": {"S and As at 400 eV": 13.5, "S and As_d at 400 eV": 11.7, "S_h and As_sv_GW at 900 eV": -6.0}}, {"distance_Å": 1.1, "all_electrons_eV": 55.28, "VASP_eV": {"S and As at 400 eV": 63.73, "S and As_d at 400 eV": 60.97, "S_h and As_sv_GW at 900 eV": 54.41}, "error_in_%": {"S and As at 400 eV": 15.3, "S and As_d at 400 eV": 10.3, "S_h and As_sv_GW at 900 eV": -1.6}}, {"distance_Å": 1.2, "all_electrons_eV": 34.01, "VASP_eV": {"S and As at 400 eV": 38.85, "S and As_d at 400 eV": 36.92, "S_h and As_sv_GW at 900 eV": 34.05}, "error_in_%": {"S and As at 400 eV": 14.2, "S and As_d at 400 eV": 8.6, "S_h and As_sv_GW at 900 eV": 0.1}}, {"distance_Å": 1.3, "all_electrons_eV": 19.37, "VASP_eV": {"S and As at 400 eV": 21.73, "S and As_d at 400 eV": 20.72, "S_h and As_sv_GW at 900 eV": 19.37}, "error_in_%": {"S and As at 400 eV": 12.2, "S and As_d at 400 eV": 7.0, "S_h and As_sv_GW at 900 eV": 0.0}}, {"distance_Å": 1.4, "all_electrons_eV": 9.53, "VASP_eV": {"S and As at 400 eV": 10.54, "S and As_d at 400 eV": 10.07, "S_h and As_sv_GW at 900 eV": 9.445}, "error_in_%": {"S and As at 400 eV": 10.6, "S and As_d at 400 eV": 5.7, "S_h and As_sv_GW at 900 eV": -0.9}}, {"distance_Å": 1.5, "all_electrons_eV": 3.085, "VASP_eV": {"S and As at 400 eV": 3.481, "S and As_d at 400 eV": 3.246, "S_h and As_sv_GW at 900 eV": 3.005}, "error_in_%": {"S and As at 400 eV": 12.8, "S and As_d at 400 eV": 5.2, "S_h and As_sv_GW at 900 eV": -2.6}}, {"distance_Å": 1.6, "all_electrons_eV": -1.005, "VASP_eV": {"S and As at 400 eV": -0.862, "S and As_d at 400 eV": -1.004, "S_h and As_sv_GW at 900 eV": -1.061}}, {"distance_Å": 1.8, "all_electrons_eV": -4.899, "VASP_eV": {"S and As at 400 eV": -4.903, "S and As_d at 400 eV": -4.941, "S_h and As_sv_GW at 900 eV": -4.921}}, {"distance_Å": 2.0, "all_electrons_eV": -5.807, "VASP_eV": {"S and As at 400 eV": -5.832, "S and As_d at 400 eV": -5.828, "S_h and As_sv_GW at 900 eV": -5.81}}]}, "run_times": ["a free atom's levels in PySCF, in r²SCAN and then Hartree–Fock, to choose its frozen core, 2 runs (1 atoms): 3 s each on 16 vCPUs (AMD EPYC, Intel Xeon).", "all-electron runs of a free atom in PySCF: a search of its configurations in r²SCAN, and then LDA, PBE0, ωB97M-V, Hartree–Fock, MP2 and CCSD(T), 2 runs (1 atoms): 8 to 27 s each on 16 vCPUs (Intel Xeon).", "all-electron runs of the pair at each distance in PySCF: a search of its configurations in r²SCAN, and then LDA, PBE0, ωB97M-V, Hartree–Fock, MP2 and CCSD(T) (2 atoms): 960 s on 32 vCPUs (AMD EPYC).", "a search of the pair's configurations, in all-electron Hartree–Fock in PySCF (2 atoms): 132 s on 16 vCPUs (AMD EPYC).", "all-electron r²SCAN single points without spin in PySCF, of the pair and its atoms (2 atoms): 60 s on 16 vCPUs (Intel Xeon)."]}